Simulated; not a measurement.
{"formula": "InGaSeS", "space_group": "P3m1", "property": "Bader charges", "method": {"name": "r²SCAN+rVV10, with Bader's analysis of the density", "program": "our DFT code", "known_error": "In our tests on over 100 crystals, our DFT code's and VASP's mean charges of an element differed by 0.01 e in the median, and by about 0.3 e at most, in perchlorates, where our DFT code's match a calculation with all the electrons."}, "notes": ["A Bader charge is not an oxidation state: in a salt it's usually smaller, and in an alloy it also counts how the atoms share the space.", "Our own script averages the atoms' charges, and gives any maximum of the density on a bond between two like atoms of a non-metal or metalloid to those atoms."], "caution": "The crystal's structure or ground state is in some doubt; see the notes after the results.", "structure": {"cell": {"a": 3.798, "c": 8.113}, "sites": [["In", "1a", 0, 0, 0], ["Ga", "1a", 0, 0, 0.322], ["Se", "1b", "1/3", "2/3", 0.8289], ["S", "1c", "2/3", "1/3", 0.4424]], "relaxed_in": "r²SCAN+rVV10", "starting_structure": "a calculated one from the Alexandria database"}, "values": {"mean_charges_e": {"In": 0.77, "Ga": 0.86, "Se": -0.75, "S": -0.89}, "mean_basin_volumes_Å3": {"In": 22.5, "Ga": 17.3, "Se": 31.8, "S": 29.8}}, "ground_state": {"method": "r²SCAN+rVV10", "program": "our DFT code", "energy_above_hull_meV_per_atom": 78, "magnetic_order": "none"}, "notes_on_the_results": {"notes": ["The remaining notes are on the crystal's structure and ground state.", "At its size, the gap in r²SCAN+rVV10 is typically 20 to 40% too narrow, by our tests, and can be under half the real one."]}, "run_times": {"this_property": ["Our DFT code, r²SCAN+rVV10 single point with Bader charges (4 atoms, 450 k-points): 18 s on 4 vCPUs (AMD EPYC)."]}}